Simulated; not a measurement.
{"formula": "Pd(AsF6)2", "space_group": "P-1", "property": "refractive index and optical absorption", "method": {"name": "r²SCAN+rVV10 by independent particles, moved to HSE06's gap, without excitons, local fields, phonons or spin–orbit coupling", "program": "dft", "known_error": "In our tests on 54 crystals with direct gaps over 1.2 eV, it missed the refractive index measured below the gap by 3% on average, while Abbe numbers were about a quarter too high, and absorption near the edge was often only half the measured."}, "notes": ["If this gap lies between the filled and the empty d levels of Pd, excitations within that shell can absorb light far below it.", "The onsets share the error of HSE06's gap. We have no test on such crystals, and in our tests on nine compounds of Pd, Pt or Ir without moments, none an oxide, fluoride or chloride, HSE06 missed the measured gap by 0.3 eV on average, either way.", "Coordinates of k are in the reciprocal axes of the conventional cell.", "The remaining notes are on the crystal's structure and ground state.", "A crystal with this formula and space group has been made, but this one began from another, predicted structure, and needn't have the same arrangement of atoms."], "caution": "Some of these results are doubtful; see the notes after them.", "structure": {"cell": {"a": 5.056, "b": 5.065, "c": 8.264, "alpha": 86.21, "beta": 76.09, "gamma": 68.38}, "sites": [["Pd", "1a", 0, 0, 0], ["As", "2i", 0.4746, 0.7658, 0.2693], ["F", "2i", 0.2821, 0.2011, 0.9362], ["F", "2i", 0.238, 0.7152, 0.4391], ["F", "2i", 0.2898, 0.1808, 0.6335], ["F", "2i", 0.26, 0.7094, 0.1282], ["F", "2i", 0.2783, 0.1189, 0.2596], ["F", "2i", 0.3293, 0.59, 0.7641]], "relaxed_in": "r²SCAN+rVV10", "starting_structure": "a guess, made by putting other elements into another crystal's structure, and relaxing or resizing it with learned potentials"}, "values": {"refractive_index_at_long_wavelengths": 1.53, "electronic_permittivity": 2.36, "refractive_index_at_589_nm": 1.56, "refractive_index_at_589_nm_by_polarisation": {"at 28° from c": 1.5, "at 30° from a": 1.57, "at 56° from b": 1.6}, "birefringence_at_long_wavelengths": 0.082, "birefringence_at_589_nm": 0.097, "abbe_number": 26, "onset_of_direct_absorption_at_1_per_μm_eV": 2.97, "onset_above_band_gap_eV": 0.0, "onset_of_direct_absorption_at_10_per_μm_eV": 5.92, "direct_absorption_at_589_nm_per_μm": 0, "efficiency_of_an_ideal_solar_cell_0.5_μm_thick_by_direct_absorption_percent": 3.1}, "ground_state": {"method": "r²SCAN+rVV10", "program": "dft", "energy_above_hull_meV_per_atom": 46, "magnetic_order": "none"}, "notes_on_the_results": {"notes": ["Every transition is moved up by 1.98 eV, which makes the least direct gap 2.97 eV, as in HSE06. That is also its band gap.", "The transition across r²SCAN+rVV10's least direct gap, at the zone-boundary point k = (0.5, 0.5, 0), is forbidden or nearly so: its Kane energy 2|p|²/m is under 0.01 eV. No transition at that point up to 3.0 eV higher has a mean Kane energy of 1 eV.", "Some polarisation reaches 1 per μm at 2.97 eV, but from 4.60 to 5.58 eV none does, and only at 5.69 eV do they all. The first polarisation lies at 37° from b and the last at 12° from c, 76° apart. In between, the strongest absorption falls back to 0.00 per μm, at 3.54 eV.", "Up to 10 eV, the mean ε₂, smoothed by 0.1 eV, has peaks of 0.22 at 4.4 eV, 1.4 at 7.2 eV and 1.1 at 8.5 eV.", "Sunlight (AM1.5G) offers 2.0 mA/cm² above the band gap of 2.97 eV, of which a film 500 nm thick on a mirror, with no reflection at its front, absorbs 1.3. With only the radiative loss of a perfect absorber with that gap, a film's efficiency would be 3.1%. That is as uncertain as the absorption near the edge.", "The shift exceeds the gap that it corrects, so the strength of the absorption near the edge is uncertain. Local fields would lower the index and the absorption most for light polarised perpendicular to its chains.", "A weaker band lies below the main absorption, and the onset at 1 per μm may be either's.", "The remaining notes are on the crystal's structure and ground state.", "The crystal lies 46 meV per atom above another structure of this formula, one from our own calculations in space group P-1 too, with much the same sites but 4% smaller in volume.", "In our tests on compounds of Rh, Ir, Pd, Pt or Au with oxygen or a halogen, so narrow a gap in r²SCAN+rVV10 was typically 45 to 65% narrower than HSE06's, which may itself be too wide."]}, "run_times": {"this_property": ["HSE06 single point with band energies (15 atoms, 90 k-points, bands at 8 k-points): 50 s on 16 vCPUs (AMD EPYC).", "r²SCAN+rVV10 single point with independent-particle optics, 2 runs (15 atoms, 196 k-points): 19 s (1 k-point for the optics, 25 empty bands) and 2.7 min (48 empty bands, k·p interpolation between the k-points) on 16 vCPUs (AMD EPYC).", "Together these used 61 vCPU-minutes."]}}